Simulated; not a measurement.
{"formula": "Y4Ga2O9", "space_group": "P2_1/c", "property": "lattice thermal conductivity", "of": {"temperature_K": 600}, "method": {"name": "the phonons' Boltzmann equation with three-phonon, four-phonon and isotope scattering, and wave-like tunnelling between branches, on forces from r²SCAN", "program": "The DFT code, phono3py 4.13 and FourPhonon 1.3, with our own scripts for the force constants", "known_error": "In our test of r²SCAN near 300 K on 7 crystals with such strongly damped phonons, it was typically a factor of 1.4 from the measured value, and mostly too low."}, "notes": ["The crystal is taken as perfectly ordered, and any mixing of its elements on one kind of site, as in a solid solution, would usually lower the conductivity, and greatly if their masses differ widely.", "The conductivity is a mean over directions, for the perfect lattice as it is at 0 K, whether or not that survives to this temperature.", "The force constants were fitted to the forces in 70 randomly displaced supercells, with Born charges found by perturbation theory with r²SCAN.", "The strongest bonds set the cubic forces' share, which says little of a loosely held atom.", "The carriers' medians are weighted by the heat that each mode carries, and that of the free path needn't be the product of the other two. These medians follow whichever modes still carry the heat, so more scattering can raise them.", "Branches are counted from the lowest at each wavevector.", "The phonons' mesh has 75 wavevectors, and a listed mode's share of the heat is that of all its equivalent wavevectors together. The modes nearest Γ also stand for the longer waves that the mesh misses, so their shares, and those of the lowest frequencies, depend on the mesh. The four-phonon rates are sampled at random, so the lifetime and share of a mode that is scattered mostly that way can be far off.", "Tunnelling between branches is in the conductivity, and is left out of the shares of the heat and of the medians.", "An element's sites are numbered in the order in which the structure lists them.", "Wavevectors q are in the reciprocal axes of the conventional cell.", "The remaining notes are on the crystal's structure and ground state.", "The gap in r²SCAN is typically 20 to 30% too narrow, by our tests."], "caution": "Some of these results are doubtful; see the notes after them.", "values": {"conductivity_W_per_m_K": 1.7, "conductivity_by_axis_W_per_m_K": {"a": 1.8, "b": 1.7, "c": 1.6}, "isotopically_pure_conductivity_W_per_m_K": 1.7, "conductivity_in_100_nm_grains_W_per_m_K": 1.5, "conductivity_by_axis_within_one_100_nm_grain_W_per_m_K": {"a": 1.6, "b": 1.5, "c": 1.4}, "frequency_below_which_heat_is_carried_in_100_nm_grains_cm-1": {"50%": 46, "90%": 175}, "percent_of_heat_by_the_lowest_three_branches_in_100_nm_grains": 75, "lattice_thermal_diffusivity_mm2_per_s": 0.62, "isochoric_heat_capacity_MJ_per_m3_K": 2.78, "heat_carriers": {"median_free_path_nm": 19, "median_speed_km_per_s": 3.2, "median_lifetime_ps": 5.9, "percent_of_heat_capacity_that_carries_half_the_heat": 0.27}, "frequency_below_which_heat_is_carried_cm-1": {"50%": 42, "90%": 142}, "percent_of_heat_by_frequency_cm-1": {"0 to 50": 61, "50 to 100": 25, "100 to 150": 5, "150 to 200": 3, "200 to 250": 2, "250 to 300": 1, "over 300": 4}, "percent_of_heat_by_branch": {"1": 32, "2": 37, "3": 11, "4": 2, "5": 2, "6": 1, "7 to 180": 15}, "modes_that_carry_the_most_heat": [{"branch": 2, "at": "q = (0, 0, 1/3)", "equivalent_wavevectors": 2, "frequency_cm-1": 36, "speed_km_per_s": 3.3, "lifetime_ps": 19, "percent_of_heat": 6.7}, {"branch": 2, "at": "q = (1/5, 1/5, 0)", "equivalent_wavevectors": 4, "frequency_cm-1": 42, "speed_km_per_s": 3.4, "lifetime_ps": 10, "percent_of_heat": 5.8}, {"branch": 2, "at": "q = (0, 1/5, 0)", "equivalent_wavevectors": 2, "frequency_cm-1": 23, "speed_km_per_s": 3.7, "lifetime_ps": 22, "percent_of_heat": 5.2}, {"branch": 3, "at": "q = (0, 1/5, 0)", "equivalent_wavevectors": 2, "frequency_cm-1": 41, "speed_km_per_s": 6.2, "lifetime_ps": 7.5, "percent_of_heat": 5.0}, {"branch": 1, "at": "q = (1/5, 1/5, 0)", "equivalent_wavevectors": 4, "frequency_cm-1": 39, "speed_km_per_s": 3.2, "lifetime_ps": 9.2, "percent_of_heat": 4.6}, {"branch": 1, "at": "q = (1/5, 0, 0)", "equivalent_wavevectors": 2, "frequency_cm-1": 33, "speed_km_per_s": 3.3, "lifetime_ps": 13, "percent_of_heat": 4.3}, {"branch": 2, "at": "q = (0, 1/5, 1/3)", "equivalent_wavevectors": 4, "frequency_cm-1": 42, "speed_km_per_s": 3.2, "lifetime_ps": 6.7, "percent_of_heat": 3.7}, {"branch": 1, "at": "q = (0, 1/5, 0)", "equivalent_wavevectors": 2, "frequency_cm-1": 22, "speed_km_per_s": 3.4, "lifetime_ps": 18, "percent_of_heat": 3.7}], "heat_capacity_weighted_anharmonic_linewidth_percent_of_frequency": 7.2, "cubic_forces_at_classical_thermal_displacements_percent_of_harmonic": 21, "four_phonon_percent_of_heat_carrying_phonons_scattering": 21, "tunnelling_percent_of_conductivity": 48}, "structure": {"cell": {"a": 7.359, "b": 10.535, "c": 11.307, "beta": 107.87}, "sites": [["Y", "4e", 0.0841, 0.115, 0.4095], ["Y", "4e", 0.236, 0.6183, 0.7201], ["Y", "4e", 0.2741, 0.1001, 0.7995], ["Y", "4e", 0.4079, 0.6309, 0.058], ["Ga", "4e", 0.0851, 0.6729, 0.3914], ["Ga", "4e", 0.4463, 0.1678, 0.1209], ["O", "4e", 0.0251, 0.5149, 0.3266], ["O", "4e", 0.0351, 0.2345, 0.7478], ["O", "4e", 0.1179, 0.7393, 0.5455], ["O", "4e", 0.1882, 0.0058, 0.6052], ["O", "4e", 0.3136, 0.2356, 0.9719], ["O", "4e", 0.3213, 0.7315, 0.387], ["O", "4e", 0.3342, 0.0009, 0.3915], ["O", "4e", 0.4333, -0.0018, 0.141], ["O", "4e", 0.4783, 0.2467, 0.7688]], "relaxed_in": "r²SCAN", "starting_structure": "a calculated one from the Materials Project"}, "ground_state": {"method": "r²SCAN", "program": "dft", "energy_above_hull_meV_per_atom": 29, "magnetic_order": "none"}, "notes_on_the_results": {"notes": ["The conductivity would be 17% higher without four-phonon scattering, and unchanged in the relaxation-time approximation.", "Our own correction for the longest sound waves, which phono3py's mesh samples poorly, gives 12% of the conductivity.", "The grains' walls are taken to scatter every phonon. The conductivity in grains includes 0.83 W/(m K) of tunnelling, which was calculated again with the walls' scattering added to the modes' widths. The values by axis within one grain include tunnelling.", "Tunnelling isn't calculated again for the mean values without four-phonon scattering and with one isotope of each element, but is held at 0.83 W/(m K).", "By the fitted force constants, the lowest optical mode at Γ is 72 cm⁻¹, with 44% of its kinetic energy on Y (28% on Y3 and 15% on Y2), 41% on Ga (22% on Ga2 and 19% on Ga1) and 15% on O; and the lowest mode of the waves that double the cell, at q = (0, 0, 1/2), is 51 cm⁻¹, with 54% of its kinetic energy on Y (17% on Y3 and 14% on Y2), 25% on Ga (13% on Ga2 and 12% on Ga1) and 21% on O. A mode can be low because its atoms are heavy, so these shares needn't show which atom is held most loosely.", "At 600 K its phonons are strongly damped. Heat then also shifts their frequencies, which is left out, and can change the value by a third or more.", "A separate calculation of its harmonic spectrum, by frozen waves, found no imaginary mode at its own wavevectors."]}, "run_times": {"this_property": ["Drawing of randomly displaced supercells: 13 s on 4 vCPUs (AMD EPYC).", "r²SCAN single point, 74 runs: from 15 s (240 atoms, 1 k-point) to 1.9 min (300 atoms, 4 k-points) on 16 vCPUs, summing to 50 min.", "r²SCAN DFPT permittivity and Born charges with their ground state (60 atoms, 12 k-points, further k-points of its own for the field's response): 83 s on 16 vCPUs (AMD EPYC).", "phono3py and FourPhonon, phonon Boltzmann transport with three-phonon scattering and randomly sampled four-phonon processes, after a fit of force constants to given forces (60 atoms, 75 three-phonon q-points): 27 min on 32 vCPUs (Intel Xeon).", "Together these used 28 vCPU-hours."]}}